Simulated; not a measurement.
{"formula": "NiTiO3", "space_group": "R3c", "property": "magnetic ordering temperature, exchange couplings and magnons", "method": {"name": "r²SCAN+U (U = 2.4 eV on Ni and 1.4 eV on Ti) fit to collinear orders' energies, with a classical Monte Carlo", "program": "The DFT code and UppASD 6.0.2", "known_error": "On oxides and fluorides with a U it was mostly too low, and came within a quarter of the measured ordering temperature for 7 of 9 in our first test but only 1 of 11 in a second, where it gave 0.1 to 2 times the measured one, and it was far too high for a ferromagnetic iodide."}, "notes": ["The couplings are from the energies of collinear orders, with the relaxed crystal held. 12 runs were made, in cells of up to 20 atoms. The k-meshes have 48 to 108 points.", "The magnons are from linear spin-wave theory without anisotropy.", "The Curie–Weiss temperature is much rougher than an ordering temperature, and can have the wrong sign where couplings compete.", "A coupling's neighbours are the number of such pairs that an atom of its first site has, on average.", "With the same couplings, quantum spins S would have mean-field and Curie–Weiss temperatures (S + 1)/S times as large as these classical ones.", "With a U the couplings and magnons may still be too strong. Classical spins order too low, which can hide that in the temperature.", "The remaining notes are on the crystal's structure and ground state.", "In our tests on oxides of divalent Mn or Ni, the gap in r²SCAN with a U was mostly too narrow, by up to 1.8 eV.", "r²SCAN+U can choose the wrong magnetic order, or give one to a crystal that really has none."], "caution": "The crystal's structure or ground state is in some doubt; see the notes after the results.", "structure": {"cell": {"a": 5.035, "c": 13.815}, "sites": [["Ni", "6a", 0, 0, 0], ["Ti", "6a", 0, 0, 0.2076], ["O", "18b", 0.0374, 0.3465, 0.2683]], "relaxed_in": "r²SCAN+U (U = 2.4 eV on Ni and 1.4 eV on Ti)", "starting_structure": "a calculated one from the Alexandria database"}, "values": {"neel_temperature_K": 19, "mean_field_temperature_K": 26, "curie_weiss_temperature_K": -29, "model_keeps_the_order": true, "magnon_bandwidth_meV": 7.3, "fastest_magnon_speed_km_per_s": 2.7, "slowest_magnon_speed_km_per_s": 1.6, "mean_spins_with_what_they_induce_μB": {"Ni": 2.0}, "chief_couplings": [{"pair": "Ni–Ni", "distance_Å": 3.71, "neighbours": 6, "spins": "opposed", "J_meV": -1.07}, {"pair": "Ni–Ni", "distance_Å": 5.03, "neighbours": 6, "spins": "parallel", "J_meV": 0.09}, {"pair": "Ni–Ni", "distance_Å": 5.45, "neighbours": 6, "spins": "parallel", "J_meV": -0.18}, {"pair": "Ni–Ni", "distance_Å": 6.25, "neighbours": 6, "spins": "opposed", "J_meV": -0.12}, {"pair": "Ni–Ni", "distance_Å": 7.42, "neighbours": 6, "spins": "parallel", "J_meV": 0.01}]}, "measured": ["Measured on NiTiO3 (R-3): Curie-Weiss temperature -11 K.", "Measured on NiTiO3 (ilmenite, R-3): Curie-Weiss temperature -13 K (dc susceptibility).", "Measured on NiTiO3 (ilmenite, R-3): Néel temperature 23.2 K.", "Measured on NiTiO3 (R-3): Néel temperature 23 K.", "Measured on TiNiO3 (R-3): highest magnon energy 3.7 meV (at 2.4 K, by inelastic neutron scattering, on a single crystal)."], "ground_state": {"method": "r²SCAN+U", "program": "dft", "energy_above_hull_meV_per_atom": 10, "magnetic_order": "antiferromagnetic"}, "notes_on_the_results": {"notes": ["They are fitted to E = −Σ J e·e over pairs of unit vectors, so a positive J favours parallel spins. There are 5 couplings, out to 7.4 Å, which take in those of longer bonds. The fit has no separate term for one bond within that reach. The fit misses the energies by 0.01 meV per spin, where those energies span 7.2 meV per spin.", "All of one atom's couplings add up to: Ni +6.69 meV. In such a sum each counts as positive where it favours this order. In the model, parallel spins lie 7.2 meV per spin above this order, with the structure held.", "In the model this order is stable against every small turn, so no spiral, canting or other order lies lower.", "The remaining notes are on the crystal's structure and ground state.", "The crystal lies 10 meV per atom above another structure of this formula, a measured one (COD 9007389) in space group R-3."]}, "run_times": {"this_property": ["r²SCAN+U single point, 9 runs (spin-polarised): from 9 s (10 atoms, 108 k-points) to 32 s (20 atoms, 48 k-points) on 4 vCPUs (AMD EPYC), summing to 3.0 min.", "r²SCAN+U single point, 3 runs (20 atoms, spin-polarised): from 9 s (48 k-points) to 18 s (64 k-points) on 16 vCPUs (AMD EPYC), summing to 44 s.", "UppASD, classical Heisenberg Monte Carlo temperature scan with the model's ground state and spin waves (2 spins and 30 couplings per cell, supercells of some thousands of spins): 23 s on 16 vCPUs (AMD EPYC).", "Together these used 30 vCPU-minutes."]}}